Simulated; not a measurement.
{"formula": "K5AgO2S", "space_group": "P4/mmm", "property": "point defect", "of": {"defect": "K on Ag's site"}, "method": {"name": "r²SCAN+rVV10 supercell at one k-point, searched from several starting structures in PBEsol, corrected for its size, and set against HSE06's band edges", "program": "VASP 6.6.1, with our DFT code for the band edges and the permittivity, and pydefect 0.10.1 for the correction"}, "notes": ["Charges from +2 to −2 were calculated, in a supercell of 54 atoms whose images lie 11.6 Å apart. There, at one mean-value k-point, away from Γ, VASP relaxed 15 defect structures with PBEsol, and then, with r²SCAN+rVV10, the best at each charge that the defect held. A relaxation stops, often at its first step in the second functional, once it is predicted to gain under 4 meV more in the first or 8 meV in the second, and that gain is counted. One that runs out of steps may have up to 50 meV left. The size correction (after Kumagai and Oba) uses a static permittivity of 7.2 to 8.4 by axis.", "An electron that might trap itself beside it wasn't sought. Only the nearest neighbours are listed, so longer bonds may be left out.", "The remaining notes are on the crystal's structure and ground state.", "r²SCAN+rVV10 puts Cu's and Ag's filled d levels too high, so such a compound's gap is typically 0.6 to 1.1 eV too narrow, and can close."], "caution": "Some of these results are doubtful; see the notes after them.", "structure": {"cell": {"a": 5.166, "c": 9.114}, "sites": [["K", "1a", 0, 0, 0], ["K", "4i", 0, 0.5, 0.2394], ["Ag", "1b", 0, 0, 0.5], ["O", "2g", 0, 0, 0.2803], ["S", "1c", 0.5, 0.5, 0]], "relaxed_in": "r²SCAN+rVV10", "starting_structure": "a calculated one from the Open Quantum Materials Database"}, "values": {"stable_charges": null, "transition_levels": null}, "ground_state": {"method": "r²SCAN+rVV10", "program": "our DFT code", "energy_above_hull_meV_per_atom": 33, "magnetic_order": "none"}, "notes_on_the_results": {"notes": ["The band edges are HSE06's, by our DFT code, 2.9 eV apart. Aligned by the mean electrostatic potential, HSE06's valence-band top lies 0.70 eV below r²SCAN+rVV10's, and its conduction-band bottom 0.47 eV above r²SCAN+rVV10's, whose gap is 1.76 eV with the supercell's settings. Unless it is said below, a deep level stays put while those edges move, so its depth changes by that edge's shift.", "The defect's levels aren't settled, since at a charge of +2 the whole cell rearranged. Started from the same rearrangement, the perfect supercell gains nothing that matters in PBEsol, so the rearrangement is the defect's own, and reaches too far for this cell.", "The study goes on without counting those runs of the defect, so none of the numbers below is settled. That leaves no calculated state at a charge of +2, though one there may be stable. It may lie far lower, so any formation energy below may be far too high, and any charge beyond those that were calculated is a guess. As the Fermi level rises through the gap, the defect's charge goes from +1 to 0. (+1/0) lies 0.72 eV above the valence-band top and 2.22 eV below the conduction-band bottom: its hole traps itself on a pair of O that were 4.20 Å apart. That comes from the closed shell's own orbital, counted from the band edge, which avoids the self-interaction that spreads such a carrier. This level moves with that edge, so HSE06's shift is no part of its depth. This study doesn't try the perfect crystal, which may trap a hole as deeply by itself.", "At a charge of 0, it has 2 O at 2.49 Å, where Ag had 2 O at 2.00 Å, and lies 1.5 Å off the site. At a charge of +1 the defect has the trapped hole. It is shared by two O, which close from 4.20 to 3.90 Å and hold 41% and 39% of its orbital.", "Formation energy, not settled: 0.60 eV with the Fermi level in mid-gap (−0.12 eV at the valence-band top and 0.60 eV at the conduction-band bottom), under the conditions of growth that favour the defect most, with chemical potentials, counted from the elements at 0 K, of −0.46 eV for K and 0.00 eV for Ag, in equilibrium with elemental Ag, solid K₂O from the Materials Project, solid K₂S from the Materials Project and solid K₂SO₄ from the Materials Project. Where the energy is below zero, the defect would form until it had moved the Fermi level. These energies put the crystal 33 meV per atom above its competing phases of other formulas, so it is taken as level with them, which narrows the chemical potentials' range or fixes them.", "At a charge of +1 the defect can capture an electron from the conduction-band bottom, which frees 2.22 eV. Its luminescence isn't settled, since its levels aren't, so these numbers are only for information. The atoms then move, by 3.1 amu^½ Å in mass-weighted distance, and give 0.65 eV to phonons, so the emission peaks at 1.56 eV. Of that relaxation, 0.37 eV is the correction for the cell's size, mostly for the ions' polarisation beyond it. The motion and its forces are only those within the cell. By the forces that set off that motion, the phonons' mean energy is 28 meV, and so the Huang–Rhys factor is 24. That makes the band 0.32 eV wide at half its height in the cold, and 0.45 eV at 300 K. The two states' parabolas cross 0.93 eV up, which is the classical barrier to capture without light. Any error in HSE06's gap passes into these energies.", "At a charge of +2 at least one starting structure didn't settle, or rearranged the whole cell, and is left out.", "These further numbers aren't settled. A state at a charge of +2 isn't counted, since the whole cell rearranged. If it is counted, then by r²SCAN+rVV10's own states, at +2, +1, 0, −1 and −2, without the trapped one, the uncounted state at a charge of +2 misses being stable by 0.17 eV."], "on_the_method": {"known_error": "This sort of defect wasn't checked systematically, but donors' levels deeper than 0.1 eV were 0.4 eV from measured ones on average, and anion vacancies' 0.6 eV; formation energies were 0.5 eV off for Schottky and Frenkel pairs, nearly all in halides, and a like calculation of neutral oxygen vacancies was 0.8 eV off."}}, "run_times": {"this_property": ["Our DFT code, r²SCAN single point, 2 runs (9 atoms): 5 s (75 k-points) and 7 s (150 k-points) on 4 vCPUs.", "Our DFT code, r²SCAN single point with band energies, 3 runs (9 atoms): from 5 s (75 k-points, bands at 22 k-points) to 15 s (75 k-points, bands at 45 k-points) on 4 vCPUs (Intel Xeon), summing to 34 s.", "Our DFT code, HSE06 single point with band energies (9 atoms, 75 k-points, bands at 3 k-points): 51 s on 16 vCPUs (Intel Xeon).", "Our DFT code, r²SCAN DFPT Γ-point phonons, permittivity and Born charges with their ground state (9 atoms, 64 k-points, further k-points of its own for the field's response): 59 s on 4 vCPUs (Intel Xeon Platinum 8488C).", "pydefect, finite-size charge corrections, 23 runs: 2 to 7 s each on 4 vCPUs (AMD EPYC), summing to 75 s.", "Its runs, timed or not, include those on the perfect crystal, and any on an element, but not those behind its hull of competing phases."]}}